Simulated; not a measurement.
{"material": "amorphous SiO₂/largely crystalline HfO₂ with an oxide layer of 75% Sr and 25% Tc", "family": "dipole layers between amorphous silica and largely crystalline hafnia", "design": {"dopant": "Tc", "codopant": "Sr", "share": 75}, "added_cations_1e14_per_cm2": {"Sr": 5.44, "Tc": 1.81}, "method": "Learned potentials made this structure. NEP89 quenched the two films, and PET-MAD relaxed them, and then, with every mass set to 25 u, melted the middle of the stack at 5000 K, held it at 3200 K for 4.5 ps, cooled it to 1400 K in 9 ps and then to 100 K, and relaxed it. r²SCAN at 500 eV (PAW, Γ point, dipole correction) then relaxed it for up to 12 steps, towards 0.12 eV/Å. Atoms tagged 0 stayed where the potentials put them, and those tagged 2 moved as one body. The undoped stacks' and crystalline oxides' values were calculated beforehand in the DFT code, with the same PAW files. A threshold shift is the vacuum step of a blank, which is the same stack with a layer of HfO₂, less this stack's. In trials with Tc alone, no chain of bonds joined the silica to the hafnia in 8 of 11 cells. The shift of such a cell is that of two separate faces with the oxide between them, and not of a bonded gate stack.", "check_against_measurements": "This method missed its check: for six elements, differences between mean shifts were 0.32 V off, where 0.25 was allowed and predicting no change gives 0.44. That supports a large change's direction, and not its size. The other quantities are unchecked. Measured with Sr alone, in other stacks: the most negative of five caps of unknown dose (Kirsch et al., Applied Physics Letters, 2008), whose shifts were 0.25 to 0.6 V in size (Sivasubramani et al., VLSI Symposium 2007). No measured shift was compared for Tc.", "limits": "There is no silicon channel, gate metal or fixed charge, and the layer was put at the interface by hand. The potentials have no explicit long-range electrostatics. PET-MAD's energies favour large dipoles more than r²SCAN's do, so it probably exaggerates differences between layers. The slab's free faces can set its gap. The melt's height is fixed by an assumed volume for each oxide, which the added thickness mostly repeats.", "note": "This is one small glass. Its step scatters from glass to glass by 0.6 to 1.2 V, depending on the layer, so only the mean of many is a prediction. A state's shares are as the DFT code divides it among the atoms, and another division would give other shares.", "zero_of_the_shifts": "The blank only adds HfO₂ to HfO₂, which should shift nothing, yet its vacuum step lies 0.26 ± 0.05 V from that of the stack with no layer, for an unknown cause. So the zero of these shifts is unsure by about that much, and those from the blank were mostly more negative than the measured ones.", "threshold_shift_of_all_cells_V": {"mean": -0.883, "standard_error": 0.09, "cells": 110, "mean_from_the_stack_with_no_layer": -0.602}, "left_out_of_the_mean_because": "the gap was under 0.2 eV", "r2SCAN": {"vacuum_step_hafnia_less_silica_eV": -0.536, "slab_gap_eV": 0.023, "highest_filled_state_shares": {"Si": 0.0, "O": 0.94, "Hf": 0.04, "Sr": 0.0, "Tc": 0.02}, "lowest_empty_state_shares": {"Si": 0.02, "O": 0.51, "Hf": 0.0, "Sr": 0.0, "Tc": 0.47}, "threshold_shift_V": -1.33, "largest_force_left_eV_per_angstrom": 0.105, "dopants": {"Sr": {"effective_coordination_number": 5.35, "oxygen_bond_angstrom": 2.548, "share_of_its_oxygens_on_Si": 0.54, "share_of_its_oxygens_on_Hf": 0.42}, "Tc": {"effective_coordination_number": 4.26, "oxygen_bond_angstrom": 1.757, "share_of_its_oxygens_on_Si": 0.44, "share_of_its_oxygens_on_Hf": 0.11}}, "Si_O_Si_bridges": 42, "oxygens_on_one_Si": 12, "O_O_bonds": 0}, "structure_from_the_learned_potentials": {"cell_angstrom": [10.5, 10.5, 30.0], "elements": "Si O O O O Si O Si O O O O O O O O Si O O O O Si Si O Si Si Si Si O O O O O O O O O Si O O O Si Si O O O Si O Si Si Si Si O O Si O O O O O O O Si Si O O Si Si O Si O O O O O O O Hf O O O O O O Hf Hf Hf Hf Hf Hf Hf O O Hf Hf Hf Hf Hf Hf Hf Hf Hf Hf O O O O O Hf O O O Hf O O Hf O O O O O O O O O O O O O Hf O O Hf O O O O O Hf O O O O O O O O Sr Sr O O O O O O O O Sr O Tc Sr Tc O Sr Sr", "tags": "000001100110010111111111100010001000000110111110011101001001010011111110221112121112121112222121111112212212211121221112221222122211222211122112111111111111111111111", "positions_angstrom": [[9.438, 1.567, 7.318], [3.667, 6.087, 7.478], [10.252, 8.343, 5.698], [7.912, 2.169, 7.471], [0.241, 3.894, 8.6], [10.496, 9.262, 11.829], [4.343, 3.987, 14.349], [0.986, 3.529, 7.226], [6.335, 0.138, 7.233], [3.401, 6.089, 13.056], [3.928, 1.742, 11.087], [3.45, 8.221, 9.001], [4.907, 9.695, 5.341], [1.446, 2.179, 10.597], [9.073, 8.654, 8.197], [9.998, 4.274, 13.582], [9.567, 5.057, 12.294], [5.98, 3.253, 11.349], [1.613, 6.108, 9.204], [6.845, 4.297, 13.621], [5.399, 8.476, 11.004], [6.234, 7.124, 10.62], [5.769, 4.701, 14.756], [5.342, 0.167, 13.722], [0.27, 5.337, 9.418], [6.342, 1.71, 7.588], [2.511, 9.424, 8.411], [1.383, 8.343, 5.901], [1.404, 8.901, 12.465], [2.467, 2.821, 7.349], [5.47, 8.047, 7.281], [5.261, 2.635, 6.772], [1.963, 4.768, 14.882], [9.355, 0.16, 6.538], [1.267, 4.969, 6.552], [10.402, 2.577, 6.462], [9.43, 6.233, 8.938], [3.481, 10.419, 5.753], [10.253, 1.352, 8.712], [1.79, 10.284, 9.543], [5.394, 6.471, 9.394], [2.72, 5.62, 6.231], [4.188, 7.151, 14.042], [0.167, 5.213, 11.092], [5.831, 1.88, 9.122], [9.035, 6.576, 12.746], [2.992, 4.616, 13.672], [7.583, 8.795, 5.953], [6.082, 9.27, 6.418], [5.481, 1.882, 10.681], [2.541, 2.251, 11.804], [9.124, 7.695, 9.481], [2.229, 6.995, 5.468], [10.304, 0.236, 11.154], [9.071, 9.065, 6.609], [2.196, 9.582, 5.183], [8.685, 6.673, 17.506], [1.453, 8.596, 7.507], [3.56, 4.339, 5.565], [7.685, 7.658, 10.213], [3.37, 10.364, 7.393], [10.213, 8.215, 10.576], [4.518, 7.212, 8.29], [3.714, 2.834, 6.252], [8.478, 7.709, 15.101], [6.199, 5.92, 11.695], [6.823, 4.447, 12.012], [8.507, 7.886, 13.512], [2.626, 3.807, 12.315], [0.666, 0.919, 9.968], [5.466, 6.335, 14.625], [3.457, 1.497, 5.322], [0.243, 9.695, 22.791], [3.747, 1.921, 22.999], [7.626, 6.15, 20.018], [3.924, 8.198, 19.153], [5.168, 0.939, 17.684], [7.246, 0.449, 24.38], [5.578, 3.017, 21.169], [7.242, 9.695, 22.792], [3.972, 2.869, 18.974], [5.374, 0.324, 20.593], [1.92, 3.112, 21.178], [5.494, 6.856, 24.81], [9.192, 7.423, 19.386], [3.745, 0.447, 24.378], [7.232, 9.792, 20.642], [5.926, 1.797, 19.266], [3.98, 8.107, 17.006], [1.994, 8.286, 23.275], [8.995, 3.039, 23.295], [8.992, 4.413, 24.764], [1.995, 1.599, 24.815], [3.198, 1.026, 17.803], [5.494, 8.286, 23.275], [1.852, 7.166, 19.454], [0.349, 4.263, 20.383], [7.179, 4.343, 20.702], [7.23, 7.999, 16.777], [5.777, 7.064, 19.601], [3.703, 9.629, 20.674], [7.243, 5.705, 24.39], [3.744, 5.706, 24.389], [5.588, 8.386, 21.149], [8.993, 6.855, 24.81], [5.493, 9.66, 24.742], [0.333, 10.28, 15.603], [1.992, 4.413, 24.764], [5.495, 3.038, 23.296], [10.496, 4.073, 18.529], [9.362, 9.161, 12.999], [2.17, 8.303, 21.112], [0.244, 5.705, 24.388], [6.15, 4.305, 16.218], [3.742, 4.446, 22.81], [0.245, 0.449, 24.378], [0.358, 8.06, 18.426], [2.399, 5.281, 19.896], [7.688, 0.838, 19.592], [0.243, 4.447, 22.809], [5.494, 4.414, 24.764], [7.244, 4.448, 22.809], [5.168, 5.408, 20.423], [0.244, 1.924, 23.0], [8.997, 9.658, 24.743], [1.993, 6.855, 24.808], [8.403, 9.812, 16.925], [3.744, 7.169, 22.993], [0.243, 7.169, 22.992], [8.994, 8.284, 23.275], [8.843, 8.583, 21.04], [2.691, 0.354, 19.616], [1.996, 3.038, 23.295], [8.995, 1.598, 24.817], [7.244, 7.168, 22.992], [7.246, 1.923, 23.001], [9.011, 3.56, 21.101], [9.284, 1.946, 16.305], [3.689, 3.946, 20.631], [5.497, 1.598, 24.817], [1.995, 9.66, 24.744], [5.656, 6.827, 17.619], [2.336, 2.198, 16.518], [3.739, 9.694, 22.79], [4.343, 8.497, 13.184], [6.969, 8.327, 13.067], [0.085, 0.504, 18.275], [0.731, 2.641, 14.692], [8.379, 4.205, 17.235], [6.22, 0.525, 11.274], [8.32, 4.377, 11.471], [2.136, 1.411, 13.089], [0.069, 6.283, 20.3], [2.553, 6.66, 17.555], [3.12, 7.551, 15.19], [2.945, 9.777, 16.841], [7.237, 8.537, 18.917], [2.373, 7.148, 11.081], [5.605, 8.798, 16.016], [5.832, 9.648, 12.486], [0.571, 6.871, 16.15], [9.77, 0.37, 16.824], [6.997, 3.471, 18.948], [2.677, 10.002, 14.326], [3.472, 4.327, 16.987]]}, "structure_after_r2SCAN": {"cell_angstrom": [10.5, 10.5, 30.0], "elements": "Si O O O O Si O Si O O O O O O O O Si O O O O Si Si O Si Si Si Si O O O O O O O O O Si O O O Si Si O O O Si O Si Si Si Si O O Si O O O O O O O Si Si O O Si Si O Si O O O O O O O Hf O O O O O O Hf Hf Hf Hf Hf Hf Hf O O Hf Hf Hf Hf Hf Hf Hf Hf Hf Hf O O O O O Hf O O O Hf O O Hf O O O O O O O O O O O O O Hf O O Hf O O O O O Hf O O O O O O O O Sr Sr O O O O O O O O Sr O Tc Sr Tc O Sr Sr", "tags": "000001100110010111111111100010001000000110111110011101001001010011111110221112121112121112222121111112212212211121221112221222122211222211122112111111111111111111111", "positions_angstrom": [[9.438, 1.567, 7.318], [3.667, 6.087, 7.478], [10.252, 8.343, 5.698], [7.912, 2.169, 7.471], [0.241, 3.894, 8.6], [10.619, 9.226, 11.808], [4.496, 3.717, 14.149], [0.986, 3.529, 7.226], [6.335, 0.138, 7.233], [3.471, 5.932, 13.087], [3.989, 1.615, 11.138], [3.45, 8.221, 9.001], [4.907, 9.695, 5.341], [1.49, 2.12, 10.597], [9.073, 8.654, 8.197], [10.179, 4.376, 13.618], [9.645, 5.06, 12.311], [6.104, 3.105, 11.394], [1.616, 6.104, 9.162], [6.994, 4.202, 13.635], [5.311, 8.303, 11.077], [6.25, 7.01, 10.607], [5.84, 4.44, 14.744], [5.095, 0.176, 13.488], [0.272, 5.342, 9.402], [6.342, 1.71, 7.588], [2.511, 9.424, 8.411], [1.383, 8.343, 5.901], [1.574, 8.87, 12.332], [2.467, 2.821, 7.349], [5.47, 8.047, 7.281], [5.261, 2.635, 6.772], [2.169, 4.476, 14.934], [9.355, 0.16, 6.538], [1.267, 4.969, 6.552], [10.402, 2.577, 6.462], [9.43, 6.233, 8.938], [3.481, 10.419, 5.753], [10.253, 1.352, 8.712], [1.78, 10.267, 9.537], [5.374, 6.424, 9.387], [2.72, 5.62, 6.231], [4.231, 6.929, 14.149], [0.211, 5.256, 11.083], [5.846, 1.822, 9.141], [8.977, 6.557, 12.696], [3.108, 4.412, 13.649], [7.583, 8.795, 5.953], [6.082, 9.27, 6.418], [5.537, 1.763, 10.71], [2.571, 2.125, 11.821], [9.113, 7.696, 9.481], [2.229, 6.995, 5.468], [10.316, 0.197, 11.16], [9.071, 9.065, 6.609], [2.196, 9.582, 5.183], [8.76, 6.299, 17.448], [1.453, 8.596, 7.507], [3.56, 4.339, 5.565], [7.644, 7.661, 10.19], [3.37, 10.364, 7.393], [10.19, 8.193, 10.59], [4.518, 7.212, 8.29], [3.714, 2.834, 6.252], [8.456, 7.625, 15.1], [6.288, 5.8, 11.669], [6.934, 4.327, 12.028], [8.633, 7.866, 13.552], [2.665, 3.699, 12.265], [0.662, 0.896, 9.964], [5.492, 6.074, 14.703], [3.457, 1.497, 5.322], [0.297, 9.061, 22.869], [3.802, 1.287, 23.077], [7.699, 5.511, 19.913], [3.988, 7.665, 19.23], [5.102, 0.312, 17.862], [7.3, -0.185, 24.458], [5.615, 2.434, 21.23], [7.296, 9.06, 22.871], [3.991, 2.347, 19.027], [5.435, -0.271, 20.748], [1.974, 2.553, 21.252], [5.548, 6.222, 24.889], [9.253, 6.869, 19.45], [3.8, -0.187, 24.456], [7.287, 9.205, 20.758], [5.952, 1.186, 19.405], [4.02, 7.736, 17.112], [2.048, 7.652, 23.353], [9.049, 2.405, 23.373], [9.047, 3.779, 24.842], [2.05, 0.965, 24.893], [3.149, 0.592, 17.963], [5.549, 7.652, 23.353], [1.922, 6.596, 19.518], [0.378, 3.663, 20.467], [7.224, 3.757, 20.761], [7.274, 7.659, 16.884], [5.842, 6.501, 19.639], [3.75, 9.064, 20.763], [7.298, 5.071, 24.468], [3.798, 5.072, 24.467], [5.667, 7.764, 21.218], [9.048, 6.22, 24.888], [5.547, 9.026, 24.82], [0.352, 9.774, 15.661], [2.046, 3.779, 24.842], [5.55, 2.403, 23.374], [10.454, 3.446, 18.622], [9.603, 9.064, 13.088], [2.247, 7.681, 21.192], [0.298, 5.071, 24.466], [6.153, 3.93, 16.188], [3.797, 3.811, 22.888], [0.299, -0.185, 24.456], [0.428, 7.544, 18.547], [2.458, 4.694, 19.879], [7.719, 0.263, 19.711], [0.298, 3.813, 22.887], [5.548, 3.78, 24.842], [7.299, 3.813, 22.887], [5.239, 4.848, 20.478], [0.299, 1.29, 23.078], [9.051, 9.024, 24.821], [2.047, 6.221, 24.887], [8.5, 9.479, 17.128], [3.799, 6.535, 23.072], [0.298, 6.534, 23.07], [9.049, 7.65, 23.354], [8.896, 7.957, 21.124], [2.728, -0.167, 19.778], [2.05, 2.404, 23.373], [9.05, 0.964, 24.895], [7.298, 6.534, 23.07], [7.301, 1.289, 23.079], [9.054, 2.97, 21.179], [9.372, 1.569, 16.287], [3.732, 3.406, 20.707], [5.552, 0.964, 24.896], [2.05, 9.026, 24.822], [5.725, 6.407, 17.637], [2.439, 1.7, 16.468], [3.794, 9.06, 22.868], [4.541, 8.325, 13.398], [7.185, 8.644, 13.016], [0.289, 0.2, 18.259], [0.747, 2.528, 14.748], [8.341, 3.812, 17.356], [6.274, 0.355, 11.263], [8.441, 4.276, 11.507], [2.128, 1.311, 13.112], [0.118, 5.684, 20.325], [2.633, 6.213, 17.57], [3.13, 7.343, 15.238], [2.887, 9.341, 16.996], [7.303, 8.009, 19.006], [2.419, 6.979, 11.091], [5.641, 8.466, 16.128], [5.75, 9.506, 12.471], [0.656, 6.683, 16.208], [9.868, 0.008, 16.873], [7.022, 2.862, 19.02], [2.742, 9.945, 14.536], [3.602, 3.885, 17.048]]}, "run_times": ["melt and quench of 2 cells with the learned potential PET-MAD, 64 runs (165 atoms): 2,570 to 5,866 s each on 4 vCPUs (AMD EPYC, Intel Xeon).", "r²SCAN relaxation, 127 runs (165 atoms): 171 to 1,228 s each on 16 vCPUs (AMD EPYC, Intel Xeon).", "HSE06 single point, 4 runs (165 atoms): 699 to 2,235 s each on 16 vCPUs (AMD EPYC, Intel Xeon)."]}